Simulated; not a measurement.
{"formula": "BaSr3O4", "space_group": "Pm-3m", "property": "surface energy and band edges", "of": {"face": "(2 1 0)", "terminations": ["BaO (out of BaSrO2), with Sr2O2 at 1.18 Å beneath it as cut", "SrO (out of BaSrO2), with Sr2O2 at 1.18 Å beneath it as cut"]}, "method": {"name": "r²SCAN on a slab, with HSE06 for the band edges that are marked so", "program": "dft", "known_error": "In our tests on ten faces, ionisation energies were on average 0.4 eV off in HSE06 and 0.8 in r²SCAN, and up to 1.1 and 1.7 too low (MgO), and seven faces' affinities 0.3 and 0.4 eV off on average, and up to 0.9 and 1.2; the surface energy is untested."}, "notes": ["The band edges are the crystal's own, and leave out the face's states in the gap, which either side may hold.", "The cut shares one plane's atoms unevenly between the two sides, and a face that ends in a whole plane can have very different values.", "The cut breaks 14.5 Sr–O (2.64 Å) and 4.8 Ba–O (2.64 Å) bonds per nm², for the two new faces together.", "The slab's two sides differ, so its energy and stress are their means, and any pair of numbers is in the order of the terminations.", "The slab is bare and stoichiometric. A learned potential (PET-OMat) chose its cut and starting positions, from which r²SCAN relaxed it, with its middle held. A reconstruction may have been missed.", "The remaining notes are on the crystal's structure and ground state.", "The gap in r²SCAN is typically 20 to 30% too narrow, by our tests."], "caution": "Some of these results are doubtful; see the notes after them.", "values": {"mean_surface_energy_J_per_m2": 0.83, "ionisation_energy_eV": [2.85, 3.53], "electron_affinity_eV": [-0.08, 0.6], "ionisation_energy_hse06_eV": [3.46, 4.17], "electron_affinity_hse06_eV": [-0.47, 0.24], "filled_surface_states_above_valence_top_eV": 0.13, "empty_surface_states_below_conduction_bottom_eV": 0.82, "mean_tensile_surface_stress_averaged_over_directions_N_per_m": 0.9, "outer_atoms_move_out_from_slab_middle_A": [{"Ba": 0.09, "O": -0.27}, {"Sr": -0.07, "O": -0.07}]}, "structure": {"cell": {"a": 5.272}, "sites": [["Ba", "1a", 0, 0, 0], ["Sr", "3c", 0, 0.5, 0.5], ["O", "1b", 0.5, 0.5, 0.5], ["O", "3d", 0.5, 0, 0]], "relaxed_in": "r²SCAN", "starting_structure": "a calculated one from the Materials Project", "slab": {"atoms": 64, "thickness_A": 18.9, "surface_cell": {"a": 5.27, "b": 11.79, "gamma": 90.0}}}, "ground_state": {"method": "r²SCAN", "program": "dft", "energy_above_hull_meV_per_atom": 43, "magnetic_order": "none"}, "notes_on_the_results": {"notes": ["The lowest of the face's empty states lies only 0.74 eV under the lower of the two vacuum levels. If it's on that side, it may reach well outside the face.", "Another cut of this face gives 0.78 J/m², as the mean of its two sides.", "The remaining notes are on the crystal's structure and ground state.", "Another structure of this formula, one from Alexandria in space group Cmmm, lies 17 meV per atom below the crystal."]}, "run_times": {"this_property": ["The learned potential PET-OMat, first guess at the structure, which DFT may not use (8 atoms): 8 s on 4 vCPUs (Intel Xeon).", "The learned potential PET-OMat, screening and relaxations of candidate slabs, 3 runs (at most 128 atoms): from 44 s (7 faces) to 48 s (1 face) on 16 vCPUs, summing to 2.3 min.", "r²SCAN single point, 9 runs (cell with vacuum): from 18 s (24 atoms, 9 k-points) to 2.4 min (64 atoms, 8 k-points) on 4 vCPUs, summing to 8.2 min.", "r²SCAN single point, 5 runs (8 k-points, cell with vacuum): from 25 s (40 atoms) to 74 s (64 atoms) on 16 vCPUs (Intel Xeon), summing to 4.1 min.", "r²SCAN single point, 4 runs: from 4 s (8 atoms, 80 k-points) to 13 s (24 atoms, 16 k-points, cell with vacuum) on 4 vCPUs, summing to 29 s.", "r²SCAN relaxation in a fixed cell (24 atoms, 16 k-points, cell with vacuum, 4 steps): 21 s on 4 vCPUs (Intel Xeon 6975P-C).", "r²SCAN relaxation in a fixed cell (32 atoms, 16 k-points, cell with vacuum, 6 steps): 49 s on 4 vCPUs (Intel Xeon 6975P-C).", "r²SCAN relaxation in a fixed cell, 6 runs (cell with vacuum): from 18 s (24 atoms, 12 k-points, 5 steps) to 2.1 min (64 atoms, 8 k-points, 6 steps) on 16 vCPUs (Intel Xeon), summing to 6.1 min.", "r²SCAN single point with band energies, 4 runs (cell with vacuum): from 17 s (32 atoms, 16 k-points, bands at 17 k-points) to 2.0 min (64 atoms, 8 k-points, bands at 18 k-points) on 16 vCPUs, summing to 4.7 min.", "r²SCAN single point with band energies (8 atoms, 54 k-points, bands at 1 k-point): 3 s on 4 vCPUs (Intel Xeon 6975P-C).", "HSE06 single point, 5 runs: from 6 s (8 atoms, 54 k-points) to 2.3 min (40 atoms, 6 k-points, cell with vacuum) on 16 vCPUs (Intel Xeon), summing to 5.0 min.", "Together these used 6.6 vCPU-hours.", "These runs were for 4 cuts of its faces together."]}}